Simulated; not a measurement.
{"formula": "Sr2NiPd4Ga3", "space_group": "P-4m2", "property": "optical response and colour of a metal", "method": {"name": "r²SCAN", "program": "dft", "known_error": "In our tests on 21 metals, its reflectance near 633 nm missed the measured one by 4 percentage points in the median, but by 19 to 28 in copper, TiN and AuAl₂, and in an earlier test by 38 in VN."}, "notes": ["The spectrum is that of independent particles, without local fields or spin–orbit coupling. The free electrons' damping isn't calculated, but taken as 0.1 eV. The transitions between bands are smeared by 0.1 eV, and their lifetimes, which would smooth peaks and dips, are left out.", "A reflectance is a flat surface's at normal incidence, and the colour is that of its mirror reflection in daylight. They and ε are means over polarisations. The film is free-standing and has that mean ε, and the sunlight is AM1.5G. The sphere is far smaller than the wavelength, and a value for a range is a mean over photon energy.", "The lowest plasmon is taken as the first energy at which ε₁ rises through zero with an ε₂ under 2, or under 5 if that zero is sharp. The strongest peak of energy loss can lie far higher. Over 8 eV ε₁ often grazes zero, so the plasmon can be many eV wide, and another zero could have counted. Its energy hasn't been tested against measurement."], "structure": {"cell": {"a": 4.287, "c": 10.482}, "sites": [["Sr", "2g", 0, 0.5, 0.2416], ["Ni", "1a", 0, 0, 0], ["Pd", "1c", 0.5, 0.5, 0.5], ["Pd", "1d", 0, 0, 0.5], ["Pd", "2g", 0, 0.5, 0.8687], ["Ga", "1b", 0.5, 0.5, 0], ["Ga", "2g", 0, 0.5, 0.6276]], "relaxed_in": "r²SCAN", "starting_structure": "a calculated one from the Alexandria database"}, "values": {"unscreened_plasma_energy_of_free_electrons_eV": 3.71, "least_unscreened_plasma_energy_over_polarisations_eV": 2.41, "polarisation_of_plasmon_and_onset": "across c", "lowest_plasmon_eV": 11.5, "interband_onset_eV": null, "reflectance_percent": {"450 nm": 52, "550 nm": 60, "633 nm": 66, "650 nm": 67}, "permittivity_at_633_nm": {"ε1": -10, "ε2": 14}, "interband_ε2": {"0.5 eV": 86, "0.75 eV": 46, "1 eV": 32, "1.25 eV": 25, "1.5 eV": 21, "2 eV": 13, "3 eV": 8.1, "5 eV": 4.1}, "plasmonic_quality_−ε1/ε2_at_633_nm": 0.74, "colour_CIELAB": {"L*": 82, "a*": 0, "b*": 8, "C*": 8}, "sunlight_absorbed_by_an_opaque_piece_percent": 35, "daylight_through_a_10_nm_film_percent": 34, "width_of_hyperbolic_range_eV": 0.0, "absorption_of_a_small_sphere_in_water_um2_per_um3": {"400 to 700 nm": 26, "700 to 1350 nm": 5.2}, "mean_interband_ε2_from_800_to_2500_nm": 38}, "ground_state": {"method": "r²SCAN", "program": "dft", "energy_above_hull_meV_per_atom": 104, "magnetic_order": "none"}, "notes_on_the_results": {"notes": ["The free electrons' plasma energy is 3.71 eV (4.2 across c and 2.4 along c). The plasmon is given for light polarised across c, where the crystal conducts best. That polarisation's ε₁ first rises through zero at 5.86 eV, but with an ε₂ of 3.0 that is too damped to count as a plasmon. With such a loss a zero counts only if its width is under a fifth of its energy, and this one's width is more than that energy. The lowest zero that is sharp, or has little loss, is the plasmon at 11.50 eV.", "For light polarised across c, the ε₂ of the transitions between bands is already over 1 at 0.3 eV, the lowest energy that is looked at, so no onset is given. A clear window, in which it stays under 1 just above the plasmon, is looked for only where the plasmon lies under 5 eV.", "At 633 nm, depending on the polarisation, it reflects 64% across c and 69% along c, a contrast of 5 points.", "The absorption of a small sphere of it in water has no strong, clear peak between 0.5 and 5 eV, but rises to 94 μm² per μm³ by 5 eV. The sphere's plasmon needs ε₁ near −3.5 and a small ε₂.", "From 5.86 eV to 7.10 eV, ε₁ is negative for one polarisation and positive for another, and that is the widest of several such stretches. But to count as hyperbolic it has to be larger in size than ε₂ in both, and no such range is 0.05 eV wide. Within that stretch it comes nearest at 6.44 eV, where ε is 0.44 + 2.7i across c and −0.47 + 3.0i along c."]}, "run_times": {"this_property": ["r²SCAN single point with independent-particle optics (10 atoms, 294 k-points, 147-point k-mesh for the optics, 171 bands, k·p interpolation between the k-points): 2.3 min on 4 vCPUs (Intel Xeon)."]}}